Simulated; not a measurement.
{"material": "amorphous SiO₂/largely crystalline HfO₂ with an oxide layer of 75% Y and 25% B", "family": "dipole layers between amorphous silica and largely crystalline hafnia", "design": {"dopant": "Y", "codopant": "B", "share": 25}, "added_cations_1e14_per_cm2": {"B": 1.81, "Y": 5.44}, "method": "Learned potentials made this structure. NEP89 quenched the two films, and PET-MAD relaxed them, and then, with every mass set to 25 u, melted the middle of the stack at 5000 K, held it at 3200 K for 4.5 ps, cooled it to 1400 K in 9 ps and then to 100 K, and relaxed it. r²SCAN at 500 eV (PAW, Γ point, dipole correction) then relaxed it for up to 12 steps, towards 0.12 eV/Å. Atoms tagged 0 stayed where the potentials put them, and those tagged 2 moved as one body. The undoped stacks' and crystalline oxides' values were calculated beforehand in the DFT code, with the same PAW files. A threshold shift is the vacuum step of a blank, which is the same stack with a layer of HfO₂, less this stack's.", "check_against_measurements": "This method missed its check: for six elements, differences between mean shifts were 0.32 V off, where 0.25 was allowed and predicting no change gives 0.44. That supports a large change's direction, and not its size. The other quantities are unchecked. No measured shift was compared for B. Measured with Y alone, in other stacks: −0.14 V for 0.1 nm of its oxide, and −0.22 V for 0.7 nm (Zheng et al., IEEE Transactions on Electron Devices, 2022).", "limits": "There is no silicon channel, gate metal or fixed charge, and the layer was put at the interface by hand. The potentials have no explicit long-range electrostatics. PET-MAD's energies favour large dipoles more than r²SCAN's do, so it probably exaggerates differences between layers. The slab's free faces can set its gap. The melt's height is fixed by an assumed volume for each oxide, which the added thickness mostly repeats.", "note": "This is one small glass. Its step scatters from glass to glass by 0.6 to 1.2 V, depending on the layer, so only the mean of many is a prediction. A state's shares are as the DFT code divides it among the atoms, and another division would give other shares.", "zero_of_the_shifts": "The blank only adds HfO₂ to HfO₂, which should shift nothing, yet its vacuum step lies 0.26 ± 0.05 V from that of the stack with no layer, for an unknown cause. So the zero of these shifts is unsure by about that much, and those from the blank were mostly more negative than the measured ones.", "threshold_shift_of_all_cells_V": {"mean": -0.289, "standard_error": 0.069, "cells": 127, "mean_from_the_stack_with_no_layer": -0.021}, "r2SCAN": {"vacuum_step_hafnia_less_silica_eV": -1.274, "slab_gap_eV": 4.471, "highest_filled_state_shares": {"O": 0.95, "Si": 0.0, "Hf": 0.05, "Y": 0.0, "B": 0.0}, "lowest_empty_state_shares": {"O": 0.39, "Si": 0.0, "Hf": 0.6, "Y": 0.0, "B": 0.0}, "threshold_shift_V": -0.584, "largest_force_left_eV_per_angstrom": 10.881, "dopants": {"B": {"effective_coordination_number": 2.94, "oxygen_bond_angstrom": 1.379, "share_of_its_oxygens_on_Si": 0.33, "share_of_its_oxygens_on_Hf": 0.33}, "Y": {"effective_coordination_number": 5.12, "oxygen_bond_angstrom": 2.267, "share_of_its_oxygens_on_Si": 0.64, "share_of_its_oxygens_on_Hf": 0.39}}, "Si_O_Si_bridges": 40, "oxygens_on_one_Si": 17, "O_O_bonds": 0}, "structure_from_the_learned_potentials": {"cell_angstrom": [10.5, 10.5, 29.0], "elements": "O O Si O Si O O O O O Si Si O O O O O O O Si O O Si O O O O O Si O O O O Si O Si O Si O O Si O O O Si O O O Si O Si Si Si Si Si O O O O O O O O O Si Si Si Si O Si O Si Hf O O O Hf Hf O O O O O O Hf Hf O O O O O O O O O O O O O O O Hf Hf O O Hf Hf O O Hf Hf O O O Hf O O Hf Hf Hf O Hf O O O O O Hf O O Hf Hf O Hf O O O O Hf Hf O O Hf Hf Y O B Y O B O O O Y Y O O O O Y O Y O O", "tags": "00010011011110000011101100110101000001010110010010111111110011111000000011221221212122212111122122222211211112222122112211212112221121111212111211111111111111111111", "positions_angstrom": [[3.497, 2.172, 6.215], [4.709, 10.22, 8.542], [0.591, 2.062, 8.577], [7.375, 2.546, 9.33], [2.102, 1.363, 6.225], [1.678, 7.81, 5.118], [0.816, 2.253, 10.166], [2.97, 3.228, 11.341], [9.574, 1.588, 8.234], [8.661, 0.597, 10.488], [6.025, 3.393, 9.133], [9.386, 7.966, 13.288], [5.468, 3.929, 10.578], [1.025, 2.388, 5.56], [9.637, 4.157, 6.308], [4.038, 8.484, 5.77], [7.383, 0.137, 8.184], [5.687, 0.768, 6.375], [4.959, 7.918, 10.443], [3.983, 4.462, 11.124], [0.86, 2.001, 12.771], [10.448, 8.305, 8.85], [5.069, 9.69, 10.24], [0.842, 4.455, 11.915], [1.365, 6.654, 7.498], [8.922, 6.267, 7.929], [10.314, 5.879, 10.028], [2.342, 7.83, 9.79], [2.509, 8.99, 5.876], [8.145, 7.267, 10.179], [2.26, 10.498, 5.35], [4.382, 10.216, 11.555], [4.19, 7.248, 8.146], [8.236, 1.189, 9.052], [9.948, 6.637, 5.583], [6.011, 10.142, 7.517], [7.526, 5.428, 5.888], [3.77, 7.082, 9.653], [5.747, 3.474, 6.29], [6.837, 5.271, 13.65], [4.978, 2.168, 6.83], [10.086, 9.386, 13.173], [4.188, 5.429, 12.385], [4.911, 2.234, 8.473], [9.001, 5.64, 6.437], [8.655, 4.83, 11.947], [5.216, 6.1, 6.25], [1.629, 1.094, 7.774], [1.364, 2.899, 11.567], [0.963, 3.523, 7.937], [8.139, 4.33, 13.494], [9.421, 7.026, 9.248], [7.16, 2.143, 15.074], [5.895, 10.242, 16.119], [10.162, 5.496, 11.574], [3.577, 5.513, 9.934], [7.683, 2.75, 13.607], [7.728, 0.233, 12.618], [6.573, 4.87, 8.343], [2.074, 9.091, 7.428], [5.91, 1.036, 15.032], [2.452, 8.118, 15.331], [4.574, 7.718, 14.055], [6.708, 3.318, 16.047], [4.083, 8.194, 15.545], [6.244, 4.941, 6.736], [4.938, 7.596, 6.778], [1.471, 7.997, 8.423], [6.199, 8.6, 7.05], [1.042, 6.544, 5.899], [1.518, 5.007, 5.615], [0.704, 3.779, 6.335], [1.024, 6.707, 18.763], [4.522, 2.966, 19.439], [6.263, 6.678, 22.067], [9.763, 4.155, 21.878], [7.923, 6.439, 18.498], [8.013, 5.562, 22.36], [8.008, 9.441, 23.813], [2.612, 8.128, 18.102], [6.263, 4.153, 21.876], [8.001, 5.254, 20.149], [2.762, 6.677, 22.069], [8.007, 10.34, 20.011], [4.512, 5.563, 22.359], [1.011, 0.315, 22.345], [8.016, 7.002, 23.88], [2.273, 3.25, 16.477], [9.762, 1.434, 22.059], [2.281, 0.145, 17.949], [6.303, 0.047, 17.683], [2.769, 5.548, 18.428], [4.569, 5.428, 20.284], [4.51, 9.442, 23.817], [4.512, 7.002, 23.882], [4.726, 7.128, 16.602], [6.26, 9.406, 21.864], [4.511, 4.188, 23.828], [9.763, 6.68, 22.058], [4.51, 1.747, 23.874], [9.763, 9.408, 21.862], [6.263, 8.152, 23.45], [4.473, 6.766, 18.632], [4.473, 0.199, 20.194], [2.762, 9.403, 21.863], [9.896, 5.896, 15.91], [9.891, 3.799, 19.471], [0.918, 5.224, 20.244], [7.916, 2.81, 19.362], [1.011, 5.563, 22.358], [9.763, 8.15, 23.444], [1.013, 4.189, 23.83], [1.012, 1.746, 23.876], [4.391, 8.267, 19.914], [2.762, 8.152, 23.45], [2.761, 1.429, 22.058], [1.344, 2.849, 19.274], [6.227, 3.919, 19.742], [9.762, 2.896, 23.457], [6.262, 2.895, 23.456], [1.014, 0.154, 20.297], [1.253, 1.812, 17.353], [8.011, 4.188, 23.832], [9.951, 5.255, 18.079], [2.76, 4.153, 21.874], [6.031, 5.262, 18.198], [10.085, 10.149, 17.942], [4.51, 0.313, 22.344], [1.007, 7.001, 23.88], [6.262, 1.43, 22.061], [9.943, 9.383, 19.802], [2.889, 4.024, 19.787], [8.012, 1.746, 23.878], [2.718, 9.555, 19.702], [1.146, 8.165, 20.099], [7.782, 7.895, 12.84], [9.367, 7.583, 19.217], [1.011, 9.441, 23.816], [1.325, 9.243, 16.702], [8.012, 0.316, 22.344], [0.348, 7.481, 17.01], [4.327, 9.732, 16.037], [6.059, 9.569, 19.685], [2.762, 2.895, 23.454], [6.045, 9.504, 13.246], [0.837, 0.505, 15.743], [7.7, 0.052, 11.293], [8.357, 1.115, 17.882], [9.591, 7.432, 14.785], [2.452, 4.406, 15.774], [6.678, 9.796, 10.673], [9.342, 4.544, 14.516], [6.511, 7.821, 18.765], [2.739, 6.264, 13.828], [5.962, 5.317, 15.759], [3.669, 4.851, 15.273], [7.956, 6.106, 16.536], [10.34, 6.839, 12.462], [8.42, 1.274, 15.622], [6.812, 6.428, 11.59], [9.948, 2.568, 17.763], [9.929, 0.84, 13.882], [6.709, 9.146, 15.309], [1.38, 5.226, 15.401]]}, "structure_after_r2SCAN": {"cell_angstrom": [10.5, 10.5, 29.0], "elements": "O O Si O Si O O O O O Si Si O O O O O O O Si O O Si O O O O O Si O O O O Si O Si O Si O O Si O O O Si O O O Si O Si Si Si Si Si O O O O O O O O O Si Si Si Si O Si O Si Hf O O O Hf Hf O O O O O O Hf Hf O O O O O O O O O O O O O O O Hf Hf O O Hf Hf O O Hf Hf O O O Hf O O Hf Hf Hf O Hf O O O O O Hf O O Hf Hf O Hf O O O O Hf Hf O O Hf Hf Y O B Y O B O O O Y Y O O O O Y O Y O O", "tags": "00010011011110000011101100110101000001010110010010111111110011111000000011221221212122212111122122222211211112222122112211212112221121111212111211111111111111111111", "positions_angstrom": [[3.497, 2.172, 6.215], [4.709, 10.22, 8.542], [0.591, 2.062, 8.577], [7.372, 2.533, 9.35], [2.102, 1.363, 6.225], [1.678, 7.81, 5.118], [0.812, 2.291, 10.162], [2.963, 3.284, 11.332], [9.574, 1.588, 8.234], [8.71, 0.56, 10.454], [6.032, 3.395, 9.129], [9.352, 8.088, 13.209], [5.462, 3.887, 10.568], [1.025, 2.388, 5.56], [9.637, 4.157, 6.308], [4.038, 8.484, 5.77], [7.383, 0.137, 8.184], [5.687, 0.768, 6.375], [4.942, 8.033, 10.42], [4.028, 4.476, 11.142], [0.88, 2.07, 12.76], [10.448, 8.305, 8.85], [5.036, 9.763, 10.186], [0.811, 4.515, 11.891], [1.365, 6.654, 7.498], [8.922, 6.267, 7.929], [10.279, 5.922, 10.018], [2.342, 7.865, 9.789], [2.509, 8.99, 5.876], [8.087, 7.323, 10.16], [2.26, 10.498, 5.35], [4.307, 10.358, 11.453], [4.19, 7.248, 8.146], [8.236, 1.189, 9.052], [9.948, 6.637, 5.583], [6.011, 10.142, 7.517], [7.526, 5.428, 5.888], [3.776, 7.141, 9.658], [5.747, 3.474, 6.29], [6.855, 5.441, 13.695], [4.978, 2.168, 6.83], [10.166, 9.448, 13.064], [4.292, 5.405, 12.42], [4.911, 2.234, 8.473], [9.001, 5.64, 6.437], [8.612, 4.908, 11.927], [5.216, 6.1, 6.25], [1.629, 1.094, 7.774], [1.357, 2.966, 11.549], [0.963, 3.523, 7.937], [8.11, 4.455, 13.461], [9.375, 7.061, 9.248], [7.117, 2.211, 14.935], [5.463, 10.576, 16.043], [10.119, 5.552, 11.559], [3.632, 5.585, 9.998], [7.529, 2.923, 13.519], [7.742, 0.382, 12.6], [6.573, 4.87, 8.343], [2.074, 9.091, 7.428], [5.8, 1.155, 14.799], [2.839, 8.138, 15.014], [4.794, 7.898, 13.618], [6.734, 3.245, 16.115], [4.555, 8.404, 15.198], [6.244, 4.941, 6.736], [4.938, 7.596, 6.778], [1.471, 7.997, 8.423], [6.199, 8.6, 7.05], [1.042, 6.544, 5.899], [1.518, 5.007, 5.615], [0.704, 3.779, 6.335], [1.033, 7.136, 18.488], [4.431, 3.38, 19.248], [6.174, 7.133, 21.877], [9.674, 4.61, 21.687], [7.871, 6.877, 18.283], [7.924, 6.018, 22.169], [7.92, 9.897, 23.623], [2.767, 8.418, 17.982], [6.174, 4.608, 21.685], [7.955, 5.771, 19.964], [2.674, 7.132, 21.878], [7.859, 10.792, 19.853], [4.423, 6.018, 22.169], [0.922, 0.77, 22.155], [7.927, 7.458, 23.689], [2.06, 3.347, 16.448], [9.673, 1.889, 21.869], [2.239, 0.408, 17.815], [6.057, 0.417, 17.5], [2.715, 5.874, 18.209], [4.472, 5.838, 20.101], [4.421, 9.898, 23.626], [4.424, 7.457, 23.692], [4.794, 7.248, 16.358], [6.171, 9.861, 21.673], [4.422, 4.644, 23.638], [9.674, 7.135, 21.867], [4.421, 2.202, 23.683], [9.674, 9.864, 21.671], [6.174, 8.607, 23.259], [4.435, 7.144, 18.449], [4.404, 0.595, 20.007], [2.674, 9.858, 21.672], [9.886, 6.056, 15.784], [9.807, 4.269, 19.299], [0.866, 5.676, 20.044], [7.814, 3.299, 19.288], [0.922, 6.018, 22.168], [9.674, 8.606, 23.254], [0.924, 4.644, 23.64], [0.923, 2.201, 23.686], [4.364, 8.617, 19.828], [2.674, 8.607, 23.26], [2.673, 1.885, 21.867], [1.172, 3.223, 19.167], [6.096, 4.355, 19.614], [9.674, 3.351, 23.267], [6.173, 3.351, 23.265], [0.973, 0.586, 20.113], [0.94, 1.944, 17.384], [7.922, 4.644, 23.641], [9.945, 5.783, 17.921], [2.672, 4.608, 21.684], [5.962, 5.601, 18.044], [9.863, 11.073, 17.974], [4.422, 0.769, 22.153], [0.919, 7.457, 23.689], [6.173, 1.885, 21.871], [9.833, 9.913, 19.575], [2.759, 4.397, 19.588], [7.923, 2.202, 23.687], [2.674, 9.903, 19.55], [1.02, 8.609, 19.804], [7.753, 8.155, 12.78], [9.237, 8.225, 18.716], [0.922, 9.897, 23.625], [1.917, 9.444, 16.284], [7.923, 0.772, 22.154], [0.627, 7.88, 16.646], [3.901, 10.012, 15.928], [5.962, 9.926, 19.55], [2.673, 3.351, 23.263], [5.876, 9.842, 13.025], [0.835, 0.586, 15.656], [7.733, 0.124, 11.288], [8.073, 1.759, 17.737], [9.408, 7.574, 14.717], [2.36, 4.47, 15.74], [6.626, 9.931, 10.703], [9.315, 4.604, 14.488], [6.398, 8.213, 18.515], [2.817, 6.316, 13.818], [5.911, 5.314, 15.788], [3.624, 4.836, 15.264], [7.909, 6.197, 16.416], [10.271, 6.9, 12.445], [8.329, 1.276, 15.445], [6.733, 6.642, 11.714], [9.768, 3.151, 17.562], [9.994, 0.862, 13.857], [5.847, 9.122, 15.287], [1.352, 5.364, 15.301]]}, "run_times": ["melt and quench of 2 cells with the learned potential PET-MAD, 64 runs (164 atoms): 1,966 to 5,581 s each on 4 vCPUs (AMD EPYC, Intel Xeon).", "r²SCAN relaxation, 127 runs (164 atoms): 121 to 955 s each on 16 vCPUs (AMD EPYC, Intel Xeon).", "HSE06 single point, 4 runs (164 atoms): 541 to 671 s each on 16 vCPUs (AMD EPYC)."]}